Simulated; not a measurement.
{"formula": "Be2GeSiP4", "space_group": "I-4", "property": "vacancy", "of": {"defect": "Si vacancy", "ends_as": "P on Si's site beside a vacancy of P", "charge": 0}, "method": {"name": "r²SCAN supercell, relaxed in a fixed cell", "program": "dft", "known_error": "In 25 pure metals the vacancy's energy was 0.3 eV from the measured one on average and up to 1.1 eV off, and five vacancies other than O's in compounds with a gap were 0.2 to 1.1 eV too low; no alloy or metallic compound was checked, and of magnetic compounds only two oxides, whose O vacancies were 0.3 and 0.9 eV too high."}, "notes": ["It is in a supercell of 64 atoms that repeats every 10.3 Å.", "In the compound the chemical potential of Si is at most its element's, and wherever it is lower, the vacancy costs less by as much.", "Only the neutral defect was calculated, though in a crystal with a gap a charged one may cost less."], "caution": "Some of these results are doubtful; see the notes after them.", "structure": {"cell": {"a": 5.152, "c": 10.293}, "sites": [["Be", "2a", 0, 0, 0], ["Be", "2c", 0, 0.5, 0.25], ["Ge", "2b", 0, 0, 0.5], ["Si", "2d", 0, 0.5, 0.75], ["P", "8g", 0.2306, 0.2437, 0.1274]], "relaxed_in": "r²SCAN", "starting_structure": "a calculated one from the Open Quantum Materials Database"}, "values": {"formation_energy_with_its_atom_put_in_its_element_eV": 2.93, "element_as": "Si (space group Fd-3m)", "change_of_net_moment_muB": 0.0}, "ground_state": {"method": "r²SCAN", "program": "dft", "energy_above_hull_meV_per_atom": 0, "magnetic_order": "none"}, "notes_on_the_results": {"notes": ["With no atom moved, it would take 5.33 eV in a run without spin, and perhaps far less with spin.", "Relaxing moves the nearest atoms: 4 P by up to 2.16 Å inwards. One P atom moves into the empty site and leaves its own, so the defect is an antisite beside a vacancy of P. The distances that shorten by 0.4 Å or more, to under 3.6 Å, are 3 P–P from 3.69 to 2.24 Å, 1 Ge–P from 4.21 to 3.57 Å and 1 Be–P from 4.21 to 3.56 Å.", "The crystal's gap in r²SCAN is 1.09 eV, and the vacancy leaves no level deep in it, and no free electrons or holes. Its filled levels lie up to about 0.2 eV above the valence band.", "A learned potential (PET-OMat) gave DFT its first guess. It also pushed the atoms around this vacancy to look for other minima, and the lowest that it reached in that way led DFT to the form that counts. Such a search can miss a still lower one. Four further starting structures for DFT had a new bond or two between the vacancy's anions. Those gave no clearly lower form. Also relaxed: the same site from the undistorted crystal, 2.10 eV higher (its largest move is Ge's 0.06 Å); the same site from a starting structure with bonded anions, 2.44 eV higher (its largest move is P's 0.68 Å and its shortest new contact is P–P at 2.40 Å).", "The remaining notes are on the crystal's structure and ground state.", "At its size, the gap in r²SCAN is typically 20 to 40% too narrow, by our tests, and can be under half the real one."]}, "run_times": {"this_property": ["The learned potential PET-OMat, relaxations of a supercell with a vacancy (63 atoms, 1 defect position): 23 s on 16 vCPUs (Intel Xeon).", "r²SCAN relaxation in a fixed cell, 12 runs (9 k-points): from 16 s (63 atoms, 5 steps) to 59 s (63 atoms, spin-polarised, 4 steps) on 16 vCPUs (AMD EPYC), summing to 7.1 min.", "r²SCAN single point, 21 runs (63 atoms): from 20 s to 51 s (both of those: 9 k-points, spin-polarised) on 16 vCPUs (AMD EPYC), summing to 11 min.", "r²SCAN single point, 3 runs: from 7 s (8 atoms, 72 k-points) to 34 s (63 atoms, 9 k-points) on 4 vCPUs (AMD EPYC), summing to 49 s.", "Together these used 5.0 vCPU-hours.", "Its runs, timed or not, include those on the perfect crystal, but not any shared ones behind its element's energy."]}}